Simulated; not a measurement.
{"formula": "CaMnBi2", "space_group": "P4/nmm", "property": "magnetocrystalline anisotropy and orbital moments", "method": {"name": "r²SCAN with spin–orbit coupling, in the projected form, by second variation, summed by tetrahedra", "program": "dft", "known_error": "On 20 ferromagnetic metals in our tests, given their measured structures and orders, it had the measured easy direction for 16 and the anisotropy constant within a factor of two for 10, but another order can reverse its sign. r²SCAN has no unique form for spins that can tilt. On 60 random magnets with small cells, in the DFT code but with smearing, older PAW data and coarser k-meshes, the spin–orbit part in its multicollinear form, which we trust less, differed from the projected form's by a median of 21%, and had the other sign for 6. In the projected form, second variation came within 10% of self-consistent runs for 56 of the 58 of those that had both."}, "notes": ["In the calculated order, spins are opposed in all of the Mn–Mn pairs at 3.16 Å and in none at 4.47 Å. The real crystal's pattern can be another.", "With so heavy an element, second variation can be a third off a self-consistent result.", "The anisotropy is for 0 K, and includes the dipolar energy. We haven't tested the orbital moments against measurements.", "The remaining notes are on the crystal's structure and ground state.", "r²SCAN+rVV10 can give a metal moments that are too large, or that the real one lacks, and can choose the wrong order."], "values": {"anisotropy_constant_MJ_per_m3": 1.51, "anisotropy_energy_meV_per_magnetic_atom": 1.0, "easy_axis": "c", "direction_is_clear_of_the_k_point_error": true, "orbital_moments_μB": {"spins along c": {"Mn": 0.077}, "spins along a": {"Mn": 0.068}}}, "structure": {"origin_choice": 2, "cell": {"a": 4.472, "c": 11.052}, "sites": [["Ca", "2c", 0.25, 0.25, 0.2696], ["Mn", "2a", 0.75, 0.25, 0], ["Bi", "2b", 0.75, 0.25, 0.5], ["Bi", "2c", 0.25, 0.25, 0.8404]], "relaxed_in": "r²SCAN+rVV10", "starting_structure": "a measured one from the Crystallography Open Database"}, "measured": ["The measured direction of the moments is along c, by neutron diffraction, on a powder (quoted by Rahn et al., Physical Review B, 2017).", "A measured direction is that of the real order, which may not be the calculated one, and can change with temperature."], "ground_state": {"method": "r²SCAN+rVV10", "program": "dft", "energy_above_hull_meV_per_atom": 0, "magnetic_order": "antiferromagnetic"}, "notes_on_the_results": {"notes": ["Spin–orbit coupling is added to the collinear state by second variation. In r²SCAN the spin moments within atomic spheres are Mn ±4.24 μB.", "The easy axis is c. Spins at right angles to it, along a, cost 1.04 meV per magnetic atom more, so K = 1.51 MJ/m³, to within about 0.09 from the k-points and how they are summed.", "In meV per magnetic atom, the energy along a less that along c is made of +1.11 from spin–orbit coupling in second variation with smearing, −0.13 from removing the smearing and +0.06 from the dipolar fields between the atoms (without a sample's shape). Half the change in each element's spin–orbit energy is Ca +0.00, Mn +0.14, Bi +0.64. That splits what two elements cause together equally between them, and would add up to the first part if second order were exact.", "Orbital moments are means over a site's atoms, projected on orthogonalised (Löwdin) atomic orbitals, in second variation, and positive where parallel to the atom's spin.", "The dipolar part is summed over the spin density of the run without spin–orbit coupling. It leaves out each atom's field on itself, taking an atom to be all the points that lie nearest to it.", "In its projected form, r²SCAN sees the spin density only along the direction that is being tested, so a tilt of the spins away from that direction has no exchange field.", "The finest k-mesh has 1,728 points. The directions' energies are summed on it by tetrahedra, which have no smearing but converge more slowly with the k-mesh. The density, the spin and orbital moments and the elements' shares have a Gaussian smearing of 0.1 eV. The PAW data and the cutoff, of 528 eV, are the defaults of the DFT code."]}, "run_times": {"this_property": ["r²SCAN single point (8 atoms, 216 k-points, spin-polarised): 21 s on 4 vCPUs (Intel Xeon).", "NumPy and SciPy, dipolar sum over the spin density: 4 s on 4 vCPUs (Intel Xeon).", "r²SCAN single point with force-theorem magnetic anisotropy, continued from the converged state (8 atoms, 216 k-points, 1,728-point k-mesh for the non-self-consistent bands, spin-polarised): 3.0 min on 4 vCPUs (Intel Xeon).", "Together these used 14 vCPU-minutes."]}}